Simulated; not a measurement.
{"subject": "A step of wet etching: the Al–N bond of AlCl₂(H₂O)–NH₂, attacked in water by H₂O₂, as an oxidant, with 3 further water molecules", "context": "The cluster is a free molecule that stands for one site of AlN, with no lattice to hold it. A metal starts with at most four neighbours here, fewer than it has in many solids, and so may react far more easily than its film. Its levels include its uptake of water, which is taken to be fast, so they aren't like for like with a nonmetal's. It can take up only the case's own few waters, which it shares with any second metal, so it may still have too few. The etchant is met in peroxide baths. Clusters and etchants are crossed systematically, so this needn't be a workable etch, and one step's rate isn't a film's etch rate.", "cluster_smiles": "[OH2]->[Al:1]([Cl])([Cl])[NH2:2]", "etchant_smiles": "[OH:3][OH:4]", "numbered_atoms": "1 is the centre, 2 leaves it, and 3 or an atom like it attacks, and parts from 4. Protons on N, O, S and halogens are free to move, so the names are of the starting forms.", "total_charge": 0, "method": {"search": "A learned potential (OrbMol-v2), with a correction for the solvent that we fitted to DFT, searched at random for the complexes, intermediates and saddles, with protons passing directly or by way of the other molecules. It kept only paths on which the named etchant breaks the named bond, though a water may bind the centre too, and which leave the cluster's other bonds whole. So an attack by another of the molecules, on another bond or on a capping group may be faster. Most of that search ran on a quicker network that we taught to copy the potential, which then refined the lowest. A second search tried more of the waters on each metal, and other ways of sharing them and their protons, at the minima and saddles of the likelier paths, and a third did so again at those that then seemed to decide the barrier. DFT converged those that seemed clearly lower, and ωB97M-V chose among them. B3LYP-D4 binds each of a metal's ligands about 10 kJ/mol more weakly than ωB97M-V. That, and its liking for H₃O⁺, were then allowed for in choosing those forms, the paths and the side wells. All structures are closed shells, so no path by way of radicals, or of the solid's own electrons and holes, was searched.", "structures_and_vibrations": "B3LYP-D4 in PySCF, in a C-PCM continuum of water with SMD's radii (but at least 2 Å for metals), then converged the lowest candidates, followed each saddle downhill to both its ends by relaxations in short steps, and gave the vibrations, by differences of its forces. Its basis is def2-SVP on H to F, and def2-TZVP on heavier atoms without the main groups' f functions, with diffuse functions on N, chalcogens and halogens. Every structure, vibration and energy here is from DFT or beyond. ", "energies": "Final energies are single points by PySCF, in the def2-TZVPD basis with density fitting, in SMD's continuum of water at 25 °C, with SMD18's radii for Br and I and at least 2 Å for each metal. Elements past Kr have def2's scalar-relativistic core potentials, and there is no other relativity, no spin–orbit coupling and no counterpoise correction. The second continuum is C-PCM, with 1.2 times the van der Waals radii (1.32 Å for H, and at least 2.4 Å for metals) and no surface tensions. The values in a vacuum are on the same structures. There most ions with two or more negative charges don't bind their last electrons, which only the basis holds in. CCSD(T) is a composite estimate of its basis limit in a vacuum, with ωB97M-V's solvation energy added: Hartree–Fock in quadruple zeta, MP2's correlation extrapolated from triple and quadruple zeta (both by PySCF), and Psi4's DLPNO-CCSD(T) less its local MP2 in triple zeta, with its normal cut-offs, but for a tight one on pairs and looser ones on triples. The bases are jun-cc-pV(n+d)Z for H, B to F and Al to Cl, cc-pwCVnZ for the d block, and aug-cc-pwCVnZ less its highest diffuse shell for the heavier p block, with core potentials from Cu on. The d block's outer cores and the heavier p block's d shells are correlated, and other cores are frozen. On 14 small reactions of ours, the local approximation was 0.014 eV (0.6% of their mean size) from canonical CCSD(T) on average, and at most 0.04 eV (3%), and bound every complex a little too weakly.", "charges_and_bond_orders": "Charges, Wiberg's bond orders (both in intrinsic atomic orbitals) and frontier levels are ωB97M-V's in SMD. Atoms are numbered by their lines in that point's own structure, and angles are in degrees.", "free_energies": "A free energy adds to each method's energy the zero-point and thermal terms of a rigid rotor and harmonic oscillator, with Grimme's free-rotor entropy for soft modes, at 1 mol/L. Each state is the lowest arrangement that was found for it, with no symmetry number or entropy of conformers, so values are for one bond. Changes of conformer and of hydrogen bonds, the moves of protons away from an intermediate's centre or within the reactants' and products' complexes, and a metal's uptake of water are all taken to be fast.", "barriers_and_rates": "The barrier is the largest rise in free energy along the path, from the separate reactants, their complex, or any intermediate that is reached before that rise's top. B3LYP-D4, with estimated thermal terms, judges which minima off the path are so reached. But where such a minimum seemed deep enough to raise the barrier, and its way in lay within about 30 kJ/mol of that top, ωB97M-V at 25 °C settles it for all methods. Every method's barrier is along the path that is lowest by ωB97M-V, which needn't be its own lowest. Rates are Eyring's, with no tunnelling or recrossing. The continuum is that of pure water at 25 °C at every temperature, which is a rough stand-in for a hot or concentrated bath, and its own entropy is counted in the energy. Bringing molecules together costs a gas's entropy here, so a barrier from the separate reactants probably grows too fast with temperature, by roughly 15 kJ/mol in 100 K, and these rates give no reliable activation energy."}, "known_errors": "These calculations missed their check against measurements, in every method. On 31 measured rates of molecules in water, ωB97M-V's barriers are 13 kJ/mol (17%) off on average, which is over a hundredfold in rate. It orders 49 of 53 clearly different pairs of molecules' rates rightly, but its differences are about as far off as the measured ones are large. Against 19 etch rates of Si, Ge and their compounds, each taken as one site's barrier, it's 27 kJ/mol (30%) off, and orders only 16 of 21 clear pairs rightly, so it doesn't predict selectivities. Its 22 activation energies are 30 kJ/mol (51%) too low on average. No molecule tested an oxidation, fluoride's attack on Si, or any bond of Si or Ge but Si–O, and nothing tested HfO₂, ZrO₂, a low-k film or any III–V compound but AlN. For metals, ωB97M-V's barriers are 15 kJ/mol (29%) too low on average for eight exchanges on dissolved Al and Ga. Against nine etch rates of metals' oxides they are 44 (54%) too low, and order only 8 of 14 clear pairs rightly. In our oxidations by peroxides, ωB97M-V is on average 14 kJ/mol (about 12% of the barrier) above CCSD(T) at 100 highest saddles whose O–O is over 1.7 Å, by up to 49, but on average level with it at 292 shorter ones. So a barrier with a long O–O is probably too high, and its choice between two mechanisms with unlike O–O lengths is unreliable. The products' complex is the lowest oxidised form that was found, which may lie further steps beyond the last saddle. In our own tests, three new searches in place of the one, with an earlier and less thorough way of following them up, moved 102 barriers by 4 kJ/mol (6%) on average, 13 of them by over 10, and by at most 26. Converging and vibrating the structures again in a triple-zeta basis on every atom moved 21 smaller cases' barriers by 1.2 kJ/mol (1.4%) on average, and by at most 4. The forces leave out the grid's response. Adding it, on a finer grid, moved 34 structures' free energies by 0.3 kJ/mol on average (0.4% of a typical barrier), and by at most 3.", "separate_reactants": {"about": "The zero of every level is the cluster alone at 1 mol/L, and the etchant together with its waters at 1 mol/L, each in the continuum. The cluster's form has NH₃(Al) and OH(Al) in place of the named form's NH₂(Al) and OH₂(Al), since none was found that is clearly lower by ωB97M-V. Its metal has taken up no more water there, so the other levels include any that it then binds.", "cluster": {"centre": "Al2", "centre's_charge": 1.27, "centre's_neighbours": [{"atoms": "Al2–N1", "group": "NH₃, which leaves", "length_ang": 1.938, "bond_order": 0.41, "charge": -0.83, "hydrogen_bonds_accepted": 0}, {"atoms": "Al2–O3", "group": "OH", "length_ang": 1.726, "bond_order": 0.66, "charge": -0.99, "hydrogen_bonds_accepted": 0, "angle_from_the_leaving_atom": 103}, {"atoms": "Al2–Cl4", "group": "Cl", "length_ang": 2.162, "bond_order": 0.79, "charge": -0.48, "hydrogen_bonds_accepted": 0, "angle_from_the_leaving_atom": 106}, {"atoms": "Al2–Cl5", "group": "Cl", "length_ang": 2.162, "bond_order": 0.79, "charge": -0.48, "hydrogen_bonds_accepted": 0, "angle_from_the_leaving_atom": 106}], "highest_filled_eV": -10.647, "lowest_empty_eV": 0.465}, "etchant_with_its_waters": {"molecules": "H₂O₂ + 3 H₂O", "highest_filled_eV": -10.452}}, "mechanism": "oxidation in several steps", "lowest_path_found": [{"point": "the reactants' complex", "molecules": "AlH₈NO₃Cl₂ + H₂O₂ + H₂O", "free_energy_at_25_C_kJ_per_mol": {"ωB97M-V": -5.3, "PBE0-D3(BJ)": 3.1, "r²SCAN-D4": -6.9, "LC-ωPBE-D3(BJ)": 1.2, "CCSD(T)": 4.6, "ωB97M-V in C-PCM": -17.1}, "energy_without_thermal_terms_by_ωB97M-V_kJ_per_mol": -73.3, "centre": "Al2", "centre's_charge": 1.22, "centre's_neighbours": [{"atoms": "Al2–N5", "group": "NH₃, which leaves", "length_ang": 2.02, "bond_order": 0.36, "charge": -0.8, "hydrogen_bonds_accepted": 0}, {"atoms": "Al2–O1", "group": "OH₂", "length_ang": 1.973, "bond_order": 0.34, "charge": -0.7, "hydrogen_bonds_accepted": 0, "angle_from_the_leaving_atom": 173}, {"atoms": "Al2–Cl3", "group": "Cl", "length_ang": 2.331, "bond_order": 0.61, "charge": -0.59, "hydrogen_bonds_accepted": 0, "angle_from_the_leaving_atom": 90}, {"atoms": "Al2–Cl4", "group": "Cl", "length_ang": 2.37, "bond_order": 0.57, "charge": -0.6, "hydrogen_bonds_accepted": 0, "angle_from_the_leaving_atom": 88}, {"atoms": "Al2–O9", "group": "OH", "length_ang": 1.821, "bond_order": 0.49, "charge": -0.93, "hydrogen_bonds_accepted": 1, "angle_from_the_leaving_atom": 95}, {"atoms": "Al2–O10", "group": "OH₂", "length_ang": 1.993, "bond_order": 0.32, "charge": -0.72, "hydrogen_bonds_accepted": 0, "angle_from_the_leaving_atom": 88}]}, {"point": "saddle 1", "what": "Between the two ends of its descents, Al2–O7 forms and H20 moves from O7 to O9.", "unstable_mode_per_cm": "1058i", "that_mode_mostly_changes": ["O9–H20", "O7–H20"], "free_energy_at_25_C_kJ_per_mol": {"ωB97M-V": 50.8, "PBE0-D3(BJ)": 52.2, "r²SCAN-D4": 39.8, "LC-ωPBE-D3(BJ)": 52.4, "CCSD(T)": 63.5, "ωB97M-V in C-PCM": 42.9}, "energy_without_thermal_terms_by_ωB97M-V_kJ_per_mol": -6.0, "centre": "Al2", "centre's_charge": 1.19, "centre's_neighbours": [{"atoms": "Al2–N5", "group": "NH₃, which leaves", "length_ang": 1.994, "bond_order": 0.38, "charge": -0.81, "hydrogen_bonds_accepted": 0}, {"atoms": "Al2–O1", "group": "OH₂", "length_ang": 1.957, "bond_order": 0.35, "charge": -0.73, "hydrogen_bonds_accepted": 0, "angle_from_the_leaving_atom": 86}, {"atoms": "Al2–Cl3", "group": "Cl", "length_ang": 2.232, "bond_order": 0.71, "charge": -0.53, "hydrogen_bonds_accepted": 0, "angle_from_the_leaving_atom": 99}, {"atoms": "Al2–Cl4", "group": "Cl", "length_ang": 2.326, "bond_order": 0.59, "charge": -0.53, "hydrogen_bonds_accepted": 1, "angle_from_the_leaving_atom": 88}, {"atoms": "Al2–O7", "group": "OH(O)", "length_ang": 2.235, "bond_order": 0.23, "charge": -0.47, "hydrogen_bonds_accepted": 1, "angle_from_the_leaving_atom": 91}, {"atoms": "Al2–O9", "group": "OH", "length_ang": 1.892, "bond_order": 0.41, "charge": -0.85, "hydrogen_bonds_accepted": 1, "angle_from_the_leaving_atom": 158}], "other_changing_bonds": [{"atoms": "O7–H20", "length_ang": 1.204, "bond_order": 0.42}, {"atoms": "O9–H20", "length_ang": 1.234, "bond_order": 0.4}]}, {"point": "intermediate 1", "what": "an intermediate with the bond whole, and a new group other than water on the metal", "molecules": "AlH₈NO₄Cl₂ + 2 H₂O", "free_energy_at_25_C_kJ_per_mol": {"ωB97M-V": -1.1, "PBE0-D3(BJ)": 7.6, "r²SCAN-D4": -4.4, "LC-ωPBE-D3(BJ)": 5.6, "CCSD(T)": 9.5, "ωB97M-V in C-PCM": -10.7}, "energy_without_thermal_terms_by_ωB97M-V_kJ_per_mol": -67.3, "centre": "Al2", "centre's_charge": 1.19, "centre's_neighbours": [{"atoms": "Al2–N5", "group": "NH₃, which leaves", "length_ang": 2.013, "bond_order": 0.37, "charge": -0.8, "hydrogen_bonds_accepted": 0}, {"atoms": "Al2–O1", "group": "OH₂", "length_ang": 1.942, "bond_order": 0.36, "charge": -0.71, "hydrogen_bonds_accepted": 0, "angle_from_the_leaving_atom": 177}, {"atoms": "Al2–Cl3", "group": "Cl", "length_ang": 2.319, "bond_order": 0.61, "charge": -0.58, "hydrogen_bonds_accepted": 0, "angle_from_the_leaving_atom": 90}, {"atoms": "Al2–Cl4", "group": "Cl", "length_ang": 2.342, "bond_order": 0.58, "charge": -0.55, "hydrogen_bonds_accepted": 1, "angle_from_the_leaving_atom": 90}, {"atoms": "Al2–O7", "group": "O(O)", "length_ang": 1.88, "bond_order": 0.45, "charge": -0.58, "hydrogen_bonds_accepted": 1, "angle_from_the_leaving_atom": 91}, {"atoms": "Al2–O9", "group": "OH₂", "length_ang": 2.001, "bond_order": 0.32, "charge": -0.71, "hydrogen_bonds_accepted": 0, "angle_from_the_leaving_atom": 87}]}, {"point": "saddle 2", "what": "Between the two ends of its descents, N5–O7 forms, Al2–N5 breaks, O6–O7 breaks, H20 moves from O10 to O6 and H22 moves from O1 to O10.", "unstable_mode_per_cm": "491i", "that_mode_mostly_changes": ["O6–O7", "N5–O7"], "free_energy_at_25_C_kJ_per_mol": {"ωB97M-V": 159.4, "PBE0-D3(BJ)": 148.2, "r²SCAN-D4": 109.9, "LC-ωPBE-D3(BJ)": 187.4, "CCSD(T)": 164.5, "ωB97M-V in C-PCM": 153.3}, "energy_without_thermal_terms_by_ωB97M-V_kJ_per_mol": 103.9, "centre": "Al2", "centre's_charge": 1.2, "centre's_neighbours": [{"atoms": "Al2–N5", "group": "NH₃(O), which leaves", "length_ang": 2.564, "bond_order": 0.11, "charge": -0.65, "hydrogen_bonds_accepted": 0}, {"atoms": "Al2–O1", "group": "OH", "length_ang": 1.75, "bond_order": 0.6, "charge": -0.95, "hydrogen_bonds_accepted": 1, "angle_from_the_leaving_atom": 164}, {"atoms": "Al2–Cl3", "group": "Cl", "length_ang": 2.19, "bond_order": 0.75, "charge": -0.49, "hydrogen_bonds_accepted": 0, "angle_from_the_leaving_atom": 85}, {"atoms": "Al2–Cl4", "group": "Cl", "length_ang": 2.19, "bond_order": 0.75, "charge": -0.5, "hydrogen_bonds_accepted": 0, "angle_from_the_leaving_atom": 83}, {"atoms": "Al2–O7", "group": "O(N)(O)", "length_ang": 1.829, "bond_order": 0.48, "charge": -0.49, "hydrogen_bonds_accepted": 0, "angle_from_the_leaving_atom": 51}], "other_changing_bonds": [{"atoms": "N5–O7", "length_ang": 2.019, "bond_order": 0.36}, {"atoms": "O6–O7", "length_ang": 1.783, "bond_order": 0.58}]}, {"point": "the products' complex", "molecules": "AlH₂O₂Cl₂⁻ + H₄NO⁺ + 3 H₂O", "free_energy_at_25_C_kJ_per_mol": {"ωB97M-V": -96.8, "PBE0-D3(BJ)": -106.9, "r²SCAN-D4": -103.5, "LC-ωPBE-D3(BJ)": -100.4, "CCSD(T)": -93.5, "ωB97M-V in C-PCM": -109.9}, "energy_without_thermal_terms_by_ωB97M-V_kJ_per_mol": -156.4, "centre": "Al2", "centre's_charge": 1.25, "centre's_neighbours": [{"atoms": "Al2–N5", "group": "NH₃(O), which leaves", "length_ang": 4.006, "bond_order": 0, "charge": -0.24, "hydrogen_bonds_accepted": 0}, {"atoms": "Al2–O1", "group": "OH", "length_ang": 1.751, "bond_order": 0.58, "charge": -0.94, "hydrogen_bonds_accepted": 1}, {"atoms": "Al2–Cl3", "group": "Cl", "length_ang": 2.181, "bond_order": 0.77, "charge": -0.49, "hydrogen_bonds_accepted": 0}, {"atoms": "Al2–Cl4", "group": "Cl", "length_ang": 2.181, "bond_order": 0.77, "charge": -0.49, "hydrogen_bonds_accepted": 0}, {"atoms": "Al2–O9", "group": "OH", "length_ang": 1.761, "bond_order": 0.54, "charge": -0.9, "hydrogen_bonds_accepted": 2}]}], "barrier": {"at_25_C_kJ_per_mol": {"ωB97M-V": 164.7, "PBE0-D3(BJ)": 148.2, "r²SCAN-D4": 116.7, "LC-ωPBE-D3(BJ)": 187.4, "CCSD(T)": 164.5, "ωB97M-V in C-PCM": 170.3}, "range_over_the_methods_kJ_per_mol": 70.7, "that_range_as_percent_of_ωB97M-V's_barrier": 43, "by_ωB97M-V_it_runs": "from the reactants' complex to saddle 2", "its_parts_by_ωB97M-V_kJ_per_mol": {"energy_in_a_vacuum": 143.6, "the_continuum": 33.6, "zero_point_energy": -10.2, "thermal_enthalpy": 1.2, "minus_T_times_entropy": -3.5}, "the_same_rise_by_the_structures'_B3LYP-D4_kJ_per_mol": 127.7}, "rates": [{"celsius": 25, "barrier_by_ωB97M-V_kJ_per_mol": 164.7, "log10_of_the_rate_per_second_with_1_mol_per_L_of_etchant": {"ωB97M-V": -16.1, "PBE0-D3(BJ)": -13.2, "r²SCAN-D4": -7.7, "LC-ωPBE-D3(BJ)": -20.0, "CCSD(T)": -16.0, "ωB97M-V in C-PCM": -17.0}}, {"celsius": 80, "barrier_by_ωB97M-V_kJ_per_mol": 170.1, "log10_of_the_rate_per_second_with_1_mol_per_L_of_etchant": {"ωB97M-V": -12.3, "PBE0-D3(BJ)": -10.6, "r²SCAN-D4": -5.0, "LC-ωPBE-D3(BJ)": -16.4, "CCSD(T)": -13.0, "ωB97M-V in C-PCM": -12.3}}], "net_reaction": {"about": "That bond's reaction with the neutral reagent, between separate molecules in the continuum with no explicit water, each at 1 mol/L but for water, which is pure. The form of [NH2][Al](<-[OH2])([Cl])[Cl] that is used has NH₃(Al) and OH(Al) in place of the named form's NH₂(Al) and OH₂(Al), since none was found that is clearly lower by ωB97M-V. The form of N[O][Al](<-[OH2])([Cl])[Cl] that is used has NH₃(O) and OH(Al) in place of the named form's NH₂(O) and OH₂(Al), since none was found that is clearly lower by ωB97M-V. The path's own products may differ from these, as by taking up water. Against eight measured equilibria, ωB97M-V's net reactions are 28 kJ/mol (109%) too favourable for the four in which HF replaces a borate's OH, and 6 (47%) off on average for the rest.", "smiles": "OO + [NH2][Al](<-[OH2])([Cl])[Cl] >> N[O][Al](<-[OH2])([Cl])[Cl] + O", "free_energy_at_25_C_kJ_per_mol": {"ωB97M-V": -92.9, "PBE0-D3(BJ)": -93.2, "r²SCAN-D4": -90.4, "LC-ωPBE-D3(BJ)": -95.6, "CCSD(T)": -93.9, "ωB97M-V in C-PCM": -97.3}, "energy_without_thermal_terms_by_ωB97M-V_kJ_per_mol": -110.8}, "starts_in_the_search": 7254, "doubts": ["Some of these results are doubtful; see the notes after them."], "series": ["AlCl₂(H₂O) bound to an element of group V, in which what changes is the group that leaves", "AlCl₂(H₂O)–NH₂ with each etchant"], "structures_ang": {"the separate cluster": ["N 1.136 0.168 0.560", "Al -0.646 -0.228 -0.090", "O -0.707 0.597 -1.605", "Cl -1.999 0.516 1.423", "Cl -0.759 -2.384 -0.210", "H 1.861 -0.151 -0.095", "H 1.346 -0.273 1.464", "H 1.283 1.177 0.685", "H -1.516 0.578 -2.133"], "the reactants' complex": ["O 0.564 -0.118 1.631", "Al 1.084 -0.652 -0.196", "Cl 3.303 -0.038 0.171", "Cl 1.336 -2.819 0.727", "N 1.602 -1.427 -1.988", "O -1.788 1.867 -1.101", "O -2.449 0.870 -0.291", "O -1.440 1.637 2.101", "O 0.610 0.977 -0.857", "O -0.793 -1.206 -0.573", "H -0.171 0.532 1.787", "H 0.447 -0.849 2.260", "H 1.847 -0.690 -2.656", "H 2.410 -2.050 -1.925", "H -0.809 1.568 -1.044", "H 0.845 -1.970 -2.416", "H -2.245 1.172 0.633", "H -1.156 2.565 2.122", "H 1.292 1.655 -0.770", "H -1.496 -0.508 -0.448", "H -1.906 1.490 2.940", "H -1.086 -2.004 -0.105"], "saddle 1": ["O 0.307 0.733 1.008", "Al 1.012 -0.610 -0.229", "Cl 2.785 -1.044 1.055", "Cl 1.565 -1.988 -2.019", "N 1.744 0.932 -1.259", "O -1.203 -0.819 -2.561", "O -0.977 -0.351 -1.217", "O -1.416 2.202 -0.403", "O -0.263 -1.864 0.390", "O -0.880 -0.702 2.952", "H -0.131 0.343 1.810", "H -0.337 1.394 0.625", "H 1.904 1.762 -0.680", "H 2.638 0.708 -1.706", "H -0.364 -1.303 -2.751", "H 1.111 1.220 -2.013", "H -2.285 2.374 -0.009", "H -1.508 1.344 -0.880", "H -0.588 -1.715 1.299", "H -0.964 -1.260 -0.427", "H -1.770 -0.457 3.254", "H -0.381 -0.900 3.761"], "intermediate 1": ["O 1.310 0.638 1.059", "Al 0.950 -0.145 -0.681", "Cl 2.822 -1.482 -0.385", "Cl 2.098 1.574 -1.783", "N 0.586 -1.045 -2.444", "O -0.610 2.216 -0.548", "O -0.677 0.789 -0.802", "O -2.277 -0.254 0.986", "O -0.112 -1.610 0.174", "O -0.611 0.851 2.825", "H 2.081 0.273 1.521", "H 0.568 0.737 1.742", "H 1.401 -1.026 -3.062", "H 0.321 -2.028 -2.338", "H 0.205 2.469 -1.036", "H -0.177 -0.586 -2.951", "H -1.866 0.266 0.235", "H -3.212 -0.392 0.774", "H 0.364 -2.186 0.793", "H -0.966 -1.342 0.602", "H -0.823 1.780 3.008", "H -1.378 0.505 2.311"], "saddle 2": ["O 1.438 0.497 0.246", "Al 0.448 -0.574 1.215", "Cl -0.556 0.677 2.706", "Cl 1.921 -1.913 2.126", "N -1.202 -2.381 1.979", "O -0.681 -0.934 -1.474", "O -0.767 -1.505 0.212", "O 0.407 3.063 -0.357", "O -1.647 1.472 -1.243", "O 1.878 -0.669 -2.075", "H -1.021 -3.344 1.694", "H 1.101 1.392 0.045", "H -2.204 -2.191 1.951", "H -0.851 -2.233 2.929", "H -1.017 0.022 -1.405", "H 2.408 -1.473 -1.958", "H 0.877 3.617 -1.000", "H -2.004 1.817 -2.075", "H -0.948 2.113 -0.968", "H 0.290 -0.904 -1.747", "H 0.218 3.648 0.394", "H 1.911 -0.195 -1.194"], "the products' complex": ["O 1.969 -0.137 0.487", "Al 1.728 1.562 0.835", "Cl 2.890 2.822 -0.513", "Cl 2.315 2.037 2.882", "N 0.489 -1.674 -1.176", "O 0.351 -1.020 -2.410", "O -2.021 -1.870 -0.031", "O -1.012 1.103 -1.779", "O 0.003 1.834 0.610", "O -1.652 0.056 1.851", "H 2.858 -0.504 0.585", "H -0.458 -1.853 -0.740", "H 0.953 -2.572 -1.358", "H 1.089 -1.096 -0.510", "H -0.185 -0.183 -2.203", "H -1.923 -1.207 0.702", "H -1.938 0.861 -1.622", "H -0.661 1.391 -0.893", "H -0.338 2.719 0.808", "H -1.028 0.704 1.434", "H -2.241 -2.706 0.406", "H -1.186 -0.270 2.636"]}, "notes_on_the_results": {"doubts": ["The structures' own method gives a barrier 37 kJ/mol lower, so ωB97M-V's own saddle may lie elsewhere."]}, "run_times": ["search by a learned potential (OrbMol-v2) plus a model of solvation, 9 runs (9 to 22 atoms): 17 to 1,354 s each on 16 vCPUs (AMD EPYC, Intel Xeon).", "convergence of saddles, with the descents to their ends, by B3LYP-D4 in C-PCM water, in PySCF, 2 runs (22 atoms): 679 to 1,089 s each on 8 vCPUs (Intel Xeon).", "relaxation of the lowest candidates by B3LYP-D4 in C-PCM water, in PySCF, 5 runs (22 atoms): 186 to 369 s each on 8 vCPUs (AMD EPYC, Intel Xeon).", "vibrations by B3LYP-D4 in C-PCM water, in PySCF, 6 runs (22 atoms): 378 to 1,138 s each on 16 vCPUs (AMD EPYC, Intel Xeon).", "def2-TZVPD single points in PySCF, in four functionals in SMD water, and in ωB97M-V also in C-PCM and a vacuum, 11 runs (3 to 22 atoms): 18 to 876 s each on 4 vCPUs (AMD EPYC, Intel Xeon).", "search by a learned potential (OrbMol-v2) plus a model of solvation, 4 runs (3 to 10 atoms): 10 to 181 s each on 4 vCPUs (AMD EPYC).", "relaxation of the lowest candidates by B3LYP-D4 in C-PCM water, in PySCF, 5 runs (3 to 13 atoms): 17 to 193 s each on 4 vCPUs (AMD EPYC, Intel Xeon).", "vibrations by B3LYP-D4 in C-PCM water, in PySCF, 5 runs (3 to 13 atoms): 7 to 190 s each on 4 vCPUs (AMD EPYC, Intel Xeon)."]}